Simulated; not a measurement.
{"material": "amorphous SiO₂/largely crystalline HfO₂ with an oxide layer of 75% Mo and 25% Pa", "family": "dipole layers between amorphous silica and largely crystalline hafnia", "design": {"dopant": "Pa", "codopant": "Mo", "share": 75}, "added_cations_1e14_per_cm2": {"Mo": 5.44, "Pa": 1.81}, "method": "Learned potentials made this structure. NEP89 quenched the two films, and PET-MAD relaxed them, and then, with every mass set to 25 u, melted the middle of the stack at 5000 K, held it at 3200 K for 4.5 ps, cooled it to 1400 K in 9 ps and then to 100 K, and relaxed it. r²SCAN at 500 eV (PAW, Γ point, dipole correction) then relaxed it for up to 12 steps, towards 0.12 eV/Å. Atoms tagged 0 stayed where the potentials put them, and those tagged 2 moved as one body. The undoped stacks' and crystalline oxides' values were calculated beforehand in the DFT code, with the same PAW files. A threshold shift is the vacuum step of a blank, which is the same stack with a layer of HfO₂, less this stack's.", "check_against_measurements": "This method missed its check: for six elements, differences between mean shifts were 0.32 V off, where 0.25 was allowed and predicting no change gives 0.44. That supports a large change's direction, and not its size. The other quantities are unchecked. No measured shift was compared for Mo. No measured shift was compared for Pa.", "limits": "There is no silicon channel, gate metal or fixed charge, and the layer was put at the interface by hand. The potentials have no explicit long-range electrostatics. PET-MAD's energies favour large dipoles more than r²SCAN's do, so it probably exaggerates differences between layers. The slab's free faces can set its gap. The melt's height is fixed by an assumed volume for each oxide, which the added thickness mostly repeats.", "note": "This is one small glass. Its step scatters from glass to glass by 0.6 to 1.2 V, depending on the layer, so only the mean of many is a prediction. A state's shares are as the DFT code divides it among the atoms, and another division would give other shares.", "zero_of_the_shifts": "The blank only adds HfO₂ to HfO₂, which should shift nothing, yet its vacuum step lies 0.26 ± 0.05 V from that of the stack with no layer, for an unknown cause. So the zero of these shifts is unsure by about that much, and those from the blank were mostly more negative than the measured ones. This layer's mean shift is negative from the blank and positive from the stack with no layer, so the calculation doesn't show which way it moves a threshold.", "threshold_shift_of_all_cells_V": {"mean": -0.238, "standard_error": 0.08, "cells": 124, "mean_from_the_stack_with_no_layer": 0.026}, "r2SCAN": {"vacuum_step_hafnia_less_silica_eV": -2.479, "slab_gap_eV": 2.136, "highest_filled_state_shares": {"Si": 0.03, "O": 0.96, "Hf": 0.0, "Pa": 0.0, "Mo": 0.01}, "lowest_empty_state_shares": {"Si": 0.0, "O": 0.38, "Hf": 0.05, "Pa": 0.0, "Mo": 0.56}, "threshold_shift_V": 0.7, "largest_force_left_eV_per_angstrom": 0.107, "dopants": {"Mo": {"effective_coordination_number": 3.86, "oxygen_bond_angstrom": 1.785, "share_of_its_oxygens_on_Si": 0.16, "share_of_its_oxygens_on_Hf": 0.48}, "Pa": {"effective_coordination_number": 5.26, "oxygen_bond_angstrom": 2.154, "share_of_its_oxygens_on_Si": 0.0, "share_of_its_oxygens_on_Hf": 0.82}}, "Si_O_Si_bridges": 45, "oxygens_on_one_Si": 6, "O_O_bonds": 0}, "structure_from_the_learned_potentials": {"cell_angstrom": [10.5, 10.5, 31.0], "elements": "Si O O Si O O O O O O O O O O Si O O O O Si O Si O Si O O O Si O O Si O Si Si O O O O O Si O O Si Si Si Si Si O O O O O O Si Si O O O Si Si Si Si O O O O O O Si Si O O O O O Hf O O Hf Hf O O O Hf Hf O Hf O Hf O O Hf O O O O O O O O O O Hf Hf O Hf O Hf Hf Hf O O Hf O O O O O O O O Hf O O O O O O Hf O O Hf O Hf Hf O Hf O Hf Hf Hf O O O O Pa O Mo O O O O O O O O O O O Mo Pa Mo O O O O Mo O O O Mo O Mo O O", "tags": "0110000011001011011111110101001001100110111010111110011011000011000001101222211212122212221112222212212111211111211122111211212112221111222121221111111111111111111111111111111", "positions_angstrom": [[5.218, 5.362, 8.199], [2.14, 4.186, 19.928], [8.361, 3.818, 9.594], [4.324, 3.213, 6.31], [1.137, 1.319, 6.126], [6.629, 0.207, 6.328], [0.399, 10.289, 8.28], [4.559, 6.758, 7.64], [4.232, 5.104, 12.228], [2.641, 1.665, 12.816], [2.836, 3.386, 5.668], [2.194, 7.564, 6.856], [0.636, 8.109, 10.3], [7.838, 1.337, 8.445], [1.003, 3.047, 9.371], [9.124, 6.274, 10.299], [4.456, 1.588, 6.438], [8.971, 8.952, 9.957], [6.444, 6.597, 11.69], [9.102, 1.452, 12.377], [5.298, 5.317, 9.791], [4.495, 9.773, 9.687], [3.921, 0.199, 10.916], [6.433, 2.841, 12.942], [0.028, 6.51, 5.707], [9.276, 10.438, 12.862], [10.154, 7.907, 7.861], [9.615, 7.707, 10.879], [5.563, 3.87, 5.434], [4.366, 4.037, 7.732], [1.57, 2.693, 12.187], [4.326, 9.26, 6.487], [7.028, 4.199, 6.136], [9.452, 5.016, 9.346], [6.997, 9.001, 12.672], [3.38, 8.829, 8.852], [7.637, 2.713, 6.344], [5.589, 8.792, 10.402], [5.285, 1.752, 12.646], [1.472, 2.885, 6.404], [0.611, 6.06, 19.597], [3.28, 1.816, 21.551], [5.896, 8.12, 11.862], [0.607, 7.782, 6.537], [3.067, 5.006, 13.368], [0.201, 0.11, 6.658], [8.526, 9.042, 13.23], [7.896, 2.13, 13.252], [0.017, 2.237, 12.446], [8.422, 1.492, 10.92], [3.991, 10.142, 13.604], [1.792, 2.91, 7.996], [9.182, 0.542, 6.347], [5.602, 5.245, 11.379], [8.654, 2.212, 9.513], [9.522, 5.233, 7.757], [6.483, 3.927, 11.751], [1.904, 2.578, 10.599], [10.381, 8.952, 9.093], [7.81, 1.194, 6.844], [5.103, 0.162, 6.88], [3.623, 8.076, 7.426], [0.451, 4.524, 9.744], [10.212, 2.107, 9.146], [5.194, 0.178, 8.488], [0.514, 9.245, 5.823], [6.644, 5.122, 7.431], [0.252, 3.848, 5.931], [9.777, 5.136, 6.17], [3.969, 0.79, 12.466], [1.794, 4.213, 12.698], [8.309, 4.967, 5.448], [1.732, 0.653, 19.691], [5.416, 8.457, 23.742], [5.417, 5.738, 23.557], [1.92, 6.992, 25.139], [1.918, 5.739, 23.557], [8.013, 1.194, 15.957], [9.092, 5.7, 21.439], [5.414, 1.737, 25.13], [5.524, 9.956, 19.724], [3.664, 0.444, 25.495], [3.609, 9.781, 21.689], [7.165, 9.575, 24.028], [0.166, 4.33, 24.045], [1.914, 3.212, 23.748], [3.722, 8.543, 19.86], [7.163, 2.884, 25.565], [8.913, 1.737, 25.133], [8.916, 3.215, 23.752], [2.09, 4.173, 17.284], [2.031, 10.233, 16.902], [5.644, 2.284, 20.835], [7.165, 8.139, 25.561], [1.91, 0.488, 23.544], [8.92, 5.743, 23.563], [8.913, 0.49, 23.544], [1.918, 8.459, 23.741], [9.258, 3.579, 15.118], [0.164, 2.884, 25.566], [5.414, 0.486, 23.543], [4.506, 7.924, 12.646], [3.666, 4.327, 24.037], [3.942, 3.292, 20.187], [7.042, 1.533, 18.588], [5.288, 5.941, 21.438], [3.668, 8.14, 25.56], [1.78, 5.684, 21.373], [8.768, 9.893, 16.554], [3.697, 3.16, 16.321], [7.165, 10.102, 21.888], [3.668, 9.833, 18.033], [5.417, 6.991, 25.14], [5.779, 7.654, 20.558], [6.771, 6.847, 18.159], [2.637, 1.43, 16.286], [7.163, 0.442, 25.5], [3.669, 5.696, 25.512], [8.735, 4.751, 19.705], [8.567, 7.35, 20.408], [0.085, 10.39, 17.012], [3.667, 9.575, 24.024], [7.153, 4.971, 21.864], [7.003, 9.524, 17.553], [7.167, 5.696, 25.518], [0.159, 4.517, 21.966], [8.917, 8.462, 23.75], [0.306, 9.792, 21.74], [8.974, 0.499, 21.405], [5.416, 3.211, 23.746], [0.174, 5.696, 25.52], [1.913, 1.737, 25.132], [8.336, 2.223, 20.906], [5.337, 0.469, 21.47], [7.244, 8.469, 19.365], [4.184, 2.407, 18.411], [0.168, 9.577, 24.026], [0.161, 0.442, 25.501], [8.919, 6.994, 25.146], [10.484, 8.256, 20.161], [7.166, 4.329, 24.042], [3.379, 6.96, 21.123], [3.664, 2.885, 25.561], [0.171, 8.14, 25.559], [2.473, 8.954, 15.449], [7.299, 3.389, 19.491], [10.029, 5.198, 17.317], [9.364, 6.635, 16.37], [1.778, 8.854, 12.776], [6.402, 3.613, 14.389], [4.01, 7.126, 18.374], [0.057, 6.992, 15.228], [8.594, 8.949, 14.844], [5.09, 7.512, 15.837], [2.727, 6.53, 13.862], [4.9, 4.816, 16.911], [5.315, 1.916, 16.067], [1.77, 8.608, 19.429], [0.336, 1.816, 21.668], [1.729, 0.829, 21.388], [5.412, 0.621, 17.65], [0.791, 4.424, 18.463], [9.213, 8.052, 17.615], [8.966, 9.762, 19.802], [3.494, 4.079, 14.611], [7.473, 3.726, 17.13], [3.04, 8.424, 13.766], [3.699, 4.566, 21.932], [7.906, 6.202, 15.595], [5.321, 4.737, 19.825], [5.242, 6.533, 17.227], [9.328, 7.852, 12.446], [7.758, 2.975, 15.568], [0.034, 2.94, 18.744], [0.273, 7.121, 21.776]]}, "structure_after_r2SCAN": {"cell_angstrom": [10.5, 10.5, 31.0], "elements": "Si O O Si O O O O O O O O O O Si O O O O Si O Si O Si O O O Si O O Si O Si Si O O O O O Si O O Si Si Si Si Si O O O O O O Si Si O O O Si Si Si Si O O O O O O Si Si O O O O O Hf O O Hf Hf O O O Hf Hf O Hf O Hf O O Hf O O O O O O O O O O Hf Hf O Hf O Hf Hf Hf O O Hf O O O O O O O O Hf O O O O O O Hf O O Hf O Hf Hf O Hf O Hf Hf Hf O O O O Pa O Mo O O O O O O O O O O O Mo Pa Mo O O O O Mo O O O Mo O Mo O O", "tags": "0110000011001011011111110101001001100110111010111110011011000011000001101222211212122212221112222212212111211111211122111211212112221111222121221111111111111111111111111111111", "positions_angstrom": [[5.218, 5.362, 8.199], [2.045, 4.132, 19.656], [8.352, 3.803, 9.606], [4.324, 3.213, 6.31], [1.137, 1.319, 6.126], [6.629, 0.207, 6.328], [0.399, 10.289, 8.28], [4.559, 6.758, 7.64], [4.136, 5.06, 12.134], [2.57, 1.604, 12.816], [2.836, 3.386, 5.668], [2.194, 7.564, 6.856], [0.618, 8.093, 10.299], [7.838, 1.337, 8.445], [0.986, 3.025, 9.36], [9.095, 6.262, 10.272], [4.456, 1.588, 6.438], [8.958, 8.95, 9.94], [6.375, 6.558, 11.745], [9.034, 1.391, 12.372], [5.294, 5.335, 9.781], [4.502, 9.76, 9.679], [3.904, 0.162, 10.921], [6.361, 2.818, 12.899], [0.028, 6.51, 5.707], [9.173, 10.389, 12.911], [10.154, 7.907, 7.861], [9.587, 7.692, 10.845], [5.563, 3.87, 5.434], [4.366, 4.037, 7.732], [1.498, 2.62, 12.169], [4.326, 9.26, 6.487], [7.028, 4.199, 6.136], [9.444, 4.996, 9.339], [6.916, 8.929, 12.741], [3.38, 8.829, 8.852], [7.637, 2.713, 6.344], [5.605, 8.783, 10.398], [5.205, 1.73, 12.663], [1.472, 2.885, 6.404], [0.574, 6.056, 19.283], [3.244, 1.716, 21.322], [5.826, 8.085, 11.86], [0.607, 7.782, 6.537], [2.974, 4.964, 13.265], [0.201, 0.11, 6.658], [8.466, 8.963, 13.224], [7.806, 2.074, 13.223], [-0.046, 2.157, 12.465], [8.396, 1.45, 10.906], [3.928, 10.096, 13.615], [1.792, 2.91, 7.996], [9.182, 0.542, 6.347], [5.543, 5.22, 11.362], [8.644, 2.202, 9.513], [9.522, 5.233, 7.757], [6.408, 3.885, 11.701], [1.849, 2.496, 10.593], [10.381, 8.952, 9.093], [7.81, 1.194, 6.844], [5.103, 0.162, 6.88], [3.623, 8.076, 7.426], [0.438, 4.5, 9.753], [10.196, 2.093, 9.132], [5.194, 0.178, 8.488], [0.514, 9.245, 5.823], [6.644, 5.122, 7.431], [0.252, 3.848, 5.931], [9.777, 5.136, 6.17], [3.908, 0.739, 12.47], [1.691, 4.16, 12.641], [8.309, 4.967, 5.448], [1.781, 0.631, 19.384], [5.353, 8.409, 23.471], [5.355, 5.69, 23.287], [1.857, 6.945, 24.868], [1.856, 5.691, 23.287], [7.91, 1.109, 15.857], [9.024, 5.661, 21.166], [5.351, 1.689, 24.86], [5.494, 9.904, 19.506], [3.602, 0.396, 25.225], [3.555, 9.712, 21.418], [7.102, 9.527, 23.757], [0.104, 4.282, 23.774], [1.851, 3.164, 23.478], [3.697, 8.498, 19.6], [7.1, 2.836, 25.294], [8.85, 1.689, 24.863], [8.853, 3.168, 23.482], [2.005, 4.13, 17.02], [1.968, 10.08, 16.953], [5.579, 2.277, 20.646], [7.102, 8.091, 25.29], [1.847, 0.441, 23.273], [8.857, 5.695, 23.293], [8.85, 0.442, 23.274], [1.855, 8.411, 23.47], [9.244, 3.434, 15.046], [0.101, 2.836, 25.296], [5.352, 0.438, 23.273], [4.387, 7.921, 12.553], [3.603, 4.279, 23.767], [3.823, 3.216, 19.962], [6.935, 1.471, 18.437], [5.182, 5.875, 21.176], [3.605, 8.093, 25.289], [1.696, 5.646, 21.086], [8.765, 9.871, 16.494], [3.626, 3.051, 16.145], [7.113, 10.032, 21.631], [3.789, 9.681, 17.818], [5.354, 6.943, 24.869], [5.671, 7.587, 20.304], [6.688, 6.819, 17.899], [2.71, 1.234, 16.286], [7.1, 0.395, 25.23], [3.607, 5.648, 25.242], [8.754, 4.602, 19.5], [8.486, 7.286, 20.128], [0.041, 10.44, 16.929], [3.604, 9.528, 23.753], [7.078, 4.904, 21.57], [6.951, 9.457, 17.361], [7.104, 5.648, 25.247], [0.098, 4.488, 21.707], [8.854, 8.414, 23.479], [0.286, 9.746, 21.423], [8.925, 0.421, 21.127], [5.354, 3.163, 23.475], [0.111, 5.648, 25.25], [1.85, 1.689, 24.861], [8.273, 2.148, 20.69], [5.274, 0.438, 21.21], [7.149, 8.413, 19.143], [4.184, 2.323, 18.227], [0.105, 9.529, 23.755], [0.099, 0.394, 25.23], [8.856, 6.946, 24.875], [10.418, 8.152, 19.726], [7.103, 4.282, 23.772], [3.288, 6.912, 20.852], [3.601, 2.837, 25.29], [0.108, 8.092, 25.289], [2.37, 8.854, 15.43], [7.201, 3.338, 19.33], [9.956, 5.213, 17.058], [9.324, 6.657, 16.073], [1.686, 8.839, 12.761], [6.398, 3.649, 14.319], [3.912, 7.004, 18.156], [0.041, 6.874, 14.931], [8.63, 8.789, 14.843], [4.961, 7.33, 15.59], [2.638, 6.476, 13.78], [4.844, 4.684, 16.754], [5.309, 1.921, 15.858], [1.706, 8.644, 18.97], [0.309, 1.765, 21.338], [1.673, 0.738, 21.097], [5.392, 0.557, 17.369], [0.688, 4.381, 18.168], [9.288, 7.995, 17.478], [8.899, 9.714, 19.502], [3.43, 4.003, 14.474], [7.462, 3.663, 17.048], [2.951, 8.372, 13.729], [3.613, 4.514, 21.673], [7.891, 6.138, 15.317], [5.233, 4.662, 19.588], [5.146, 6.412, 17.016], [9.27, 7.812, 12.411], [7.71, 2.908, 15.469], [-0.023, 2.87, 18.413], [0.208, 7.102, 21.425]]}, "run_times": ["melt and quench of 2 cells with the learned potential PET-MAD, 64 runs (175 atoms): 2,319 to 5,600 s each on 4 vCPUs (AMD EPYC, Intel Xeon).", "r²SCAN relaxation, 127 runs (175 atoms): 278 to 2,631 s each on 16 vCPUs (AMD EPYC, Intel Xeon).", "HSE06 single point, 4 runs (175 atoms): 526 to 1,227 s each on 16 vCPUs (AMD EPYC, Intel Xeon)."]}